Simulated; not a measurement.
{"formula": "PdTeI2", "space_group": "P-1", "property": "Seebeck coefficient against doping and temperature", "of": {"carriers": "electrons"}, "method": {"name": "Boltzmann equation at a constant relaxation time, on r²SCAN's bands with spin–orbit coupling and without rVV10", "program": "The DFT code and BoltzTraP2 26.3.1", "known_error": "In our tests on 18 doped crystals with gaps under 1 eV in r²SCAN, it missed 76 measured coefficients by 24 μV/K in the median, and nine in ten by under 100. Our checks add no k-points between the lines that a note describes, so a value can occasionally be off by several times what they show, above all where many bands cross near an edge, as in a supercell."}, "notes": ["The undoped values hang on the gap, and the coefficient above all on the assumption that electrons and holes have the same relaxation time.", "Each mass is that of one parabolic band with as many electrons and the same conductivity or Seebeck coefficient. Those are of the electrons alone, and count the undoped crystal's own among them.", "The values without an axis are for grains of all orientations side by side. In so low a symmetry the axes are the conductivity's principal ones, which are found anew at each doping and temperature.", "While one sign of carrier conducts, the coefficient depends on how the relaxation time changes with energy, and not on its length. The second set of values has scattering in proportion to the density of states, which in doped crystals missed measurements by more, nearly always falling short, and sometimes had the wrong sign.", "Doping only moves the Fermi level in the static crystal's bands, which is crude at 10²¹ per cm³. Phonon drag and polarons are left out, and whether the crystal can be so doped or so heated isn't calculated."], "caution": "Some of these results are doubtful; see the notes after them.", "structure": {"cell": {"a": 4.151, "b": 7.009, "c": 9.319, "alpha": 68, "beta": 84.76, "gamma": 86.71}, "sites": [["Pd", "2i", 0.2443, 0.2552, 0.4865], ["Te", "2i", 0.309, 0.9912, 0.3498], ["I", "2i", 0.1869, 0.4607, 0.6883], ["I", "2i", 0.2764, 0.7934, 0.9214]], "relaxed_in": "r²SCAN+rVV10", "starting_structure": "a calculated one from the Materials Project"}, "values": {"net_doping_per_cm3": [1e+18, 1e+19, 1e+20, 1e+21], "seebeck_coefficient_microvolt_per_K": {"300 K": [-327, -254, -97, -50], "600 K": [-96, -179, -182, -86], "900 K": [-74, -98, -197, -113]}, "seebeck_coefficient_with_scattering_by_density_of_states_microvolt_per_K": {"300 K": [-316, -203, -57, -5], "600 K": [-143, -175, -107, -8], "900 K": [-107, -115, -124, -24]}, "seebeck_coefficient_by_axis_microvolt_per_K": {"best conducting": {"300 K": [-344, -259, -96, -52], "600 K": [-83, -178, -182, -87], "900 K": [-53, -81, -196, -112]}, "second": {"300 K": [-348, -251, -94, -52], "600 K": [-141, -209, -177, -92], "900 K": [-115, -135, -208, -124]}, "third": {"300 K": [-250, -245, -104, -44], "600 K": [-76, -142, -188, -75], "900 K": [-80, -96, -182, -97]}}, "conductivity_over_relaxation_time_1e18_per_ohm_m_s": {"300 K": [0.086, 0.6, 5.3, 41], "600 K": [0.88, 1.1, 4.9, 38], "900 K": [2.9, 3.0, 5.3, 34]}, "conductivity_over_relaxation_time_by_axis_1e18_per_ohm_m_s": {"best conducting": {"300 K": [0.13, 0.95, 8.6, 67], "600 K": [1.4, 1.7, 8.0, 62], "900 K": [4.9, 5.0, 8.5, 55]}, "second": {"300 K": [0.074, 0.53, 4.6, 33], "600 K": [0.68, 0.86, 4.1, 31], "900 K": [2.3, 2.4, 4.3, 29]}, "third": {"300 K": [0.051, 0.32, 2.7, 21], "600 K": [0.54, 0.62, 2.7, 20], "900 K": [1.7, 1.8, 2.9, 17]}}, "undoped_seebeck_coefficient_microvolt_per_K": {"300 K": -141, "600 K": -84, "900 K": -72}, "undoped_seebeck_coefficient_with_scattering_by_density_of_states_microvolt_per_K": {"300 K": -219, "600 K": -137, "900 K": -106}, "undoped_seebeck_coefficient_by_axis_microvolt_per_K": {"best conducting": {"300 K": -146, "600 K": -68, "900 K": -50}, "second": {"300 K": -185, "600 K": -130, "900 K": -113}, "third": {"300 K": -77, "600 K": -68, "900 K": -78}}, "undoped_conductivity_over_relaxation_time_1e18_per_ohm_m_s": {"300 K": 0.054, "600 K": 0.86, "900 K": 2.9}, "undoped_conductivity_over_relaxation_time_by_axis_1e18_per_ohm_m_s": {"best conducting": {"300 K": 0.081, "600 K": 1.4, "900 K": 4.9}, "second": {"300 K": 0.044, "600 K": 0.67, "900 K": 2.3}, "third": {"300 K": 0.036, "600 K": 0.53, "900 K": 1.7}}, "undoped_carriers_of_each_sign_per_cm3": {"300 K": 5.8e+17, "600 K": 1.1e+19, "900 K": 4.2e+19}, "fermi_level_above_the_conduction_band_bottom_eV": {"300 K": [-0.06, -0.01, 0.1, 0.32], "600 K": [-0.07, -0.05, 0.07, 0.3], "900 K": [-0.07, -0.06, 0.02, 0.27]}, "conductivity_mass_in_electron_masses": {"300 K": [0.46, 0.47, 0.53, 0.69], "600 K": [0.54, 0.54, 0.58, 0.75], "900 K": [0.63, 0.63, 0.66, 0.83]}, "seebeck_mass_in_electron_masses": {"300 K": [0.71, 0.71, 0.75, 1.7], "600 K": [0.83, 0.83, 0.91, 1.5], "900 K": [1.0, 1.0, 1.1, 1.4]}, "highest_power_factor_over_relaxation_time_1e10_W_per_m_K2_s": {"300 K": 10, "600 K": 29, "900 K": 44}, "doping_at_that_power_factor_per_cm3": {"300 K": 9e+20, "600 K": 8e+20, "900 K": 8e+20}, "seebeck_coefficient_at_that_power_factor_microvolt_per_K": {"300 K": -54, "600 K": -96, "900 K": -128}, "with_a_coefficient_of_at_least_100_microvolt_per_K": {"highest_power_factor_over_relaxation_time_1e10_W_per_m_K2_s": {"300 K": 5.2, "600 K": 28}, "doping_at_that_power_factor_per_cm3": {"300 K": 5e+19, "600 K": 7e+20}, "seebeck_coefficient_at_that_power_factor_microvolt_per_K": {"300 K": -139, "600 K": -100}}, "gap_of_these_bands_eV": 0.18}, "ground_state": {"method": "r²SCAN+rVV10", "program": "dft", "energy_above_hull_meV_per_atom": 6, "magnetic_order": "none"}, "notes_on_the_results": {"notes": ["The undoped crystal's own electrons and holes change the coefficient by 10 μV/K or more up to 10¹⁸ per cm³ at 300 K, up to 10¹⁹ at 600 K and up to 10²⁰ at 900 K, and the second set's often at heavier doping and lower temperature too. Those values hang on the gap, and on giving electrons and holes the same relaxation time. r²SCAN usually makes a gap too narrow. HSE06 gives these bands a gap of 0.49 eV.", "The bands have a gap of 0.18 eV, against a gap of 0.24 eV without spin–orbit coupling.", "Within 0.3 eV of their bottom, the conduction bands have minima at a point near k = (−0.44, 0.03, 0.08) (2 valleys), at the zone-boundary point k = (0.5, 0, 0) (one valley, 0.21 eV higher) and at a point near k = (0.16, −0.42, 0.15) (2 valleys, 0.23 eV higher). Here k is in the reciprocal axes of the conventional cell. Valleys with a barrier of under 15 meV between them count as one. Where two bands cross, the interpolation can make the crossing look like a valley.", "The sums count the calculated bands' states within 1.2 eV of the band edges, with BoltzTraP2's limit on the Fermi function's argument (fd._FD_XMAX) set to 60. For the second set, our script finds the mean squared velocity at each energy in bins of 0.005 meV, on up to eight randomly shifted k-meshes.", "BoltzTraP2 interpolated the bands from 4,068 k-points that symmetry leaves distinct, and misses further points near the edges by about 1 meV. The crystal's lattice planes lie up to 8.6 Å apart, so each k-point near a band edge was put on a line of 16 across the zone, at right angles to those planes. As a check, the sums were repeated with lines of half as many, and with a Fourier series that is smoother from one line to the next, and on a coarser mesh of the interpolated bands, each time with other random shifts. That changes the given tables of Seebeck coefficients and conductivities by 1% or less, with a coefficient's size taken as at least 86 μV/K and at most 500.", "The highest power factor is sought among the dopings of 10¹⁷ to 10²¹ per cm³ that give the coefficient the carriers' own sign, and leave the Fermi level within 0.5 eV of the gap. At 300 and 600 K its coefficient is under 100 μV/K in size, so the carriers' own conduction of heat would leave a poor thermoelectric.", "The remaining notes are on the crystal's structure and ground state.", "In r²SCAN+rVV10, a gap as narrow as this crystal's is often half the real one, or less."]}, "run_times": {"this_property": ["r²SCAN single point (8 atoms, 48 k-points): 13 s on 4 vCPUs (AMD EPYC).", "r²SCAN single point (8 atoms, 160 k-points): 13 s on 16 vCPUs (AMD EPYC).", "r²SCAN single point with band energies, 2 runs (8 atoms, 96 k-points): 11 s (bands at 295 k-points) and 12 s (bands at 52 k-points) on 16 vCPUs (AMD EPYC).", "r²SCAN single point with band energies (8 atoms, 96 k-points, bands at 30 k-points): 29 s on 4 vCPUs (AMD EPYC).", "r²SCAN+SOC single point with band energies, 4 runs (8 atoms, 84 k-points): from 34 s (bands at 82 k-points) to 67 s (bands at 265 k-points) on 16 vCPUs (AMD EPYC), summing to 3.1 min.", "r²SCAN+SOC single point with band energies, 14 runs (8 atoms, 84 k-points): from 74 s to 5.4 min (both of those: bands at 247 k-points) on 16 vCPUs (Intel Xeon), summing to 37 min.", "BoltzTraP2, band interpolation and Boltzmann transport, 4 runs (8 atoms, 8 bands): from 33 s (2,036 irreducible k-points) to 2.4 min (4,068 irreducible k-points) on 4 vCPUs (AMD EPYC), summing to 6.3 min.", "BoltzTraP2, band interpolation and search for valleys (8 atoms, 8 bands, 617 irreducible k-points): 5 s on 4 vCPUs (AMD EPYC).", "Together these used 11 vCPU-hours."]}}